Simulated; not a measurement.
{"series": "exchange with a surface group, as the site's atoms change (reaction: BH₃(g) + Cl* → BH₂* + HCl(g); crystal: Ge; face: (001)-2×1; cover of the other sites: Cl)", "what_changes": "the site's atoms", "about": "These values are gathered from the members' own records, and the series may have further members that aren't given here. A pair of members is compared in the methods that have both. The methods disagree on it if two put it in opposite orders, each by more than any stated margin, and it's otherwise too close to tell if one is within that margin. Signs are counted likewise. A percentage is null where the mean size is within the margin. Agreement between methods doesn't show that they're right.", "quantities": [{"quantity": "the adsorption energy, in eV", "methods_and_checks": ["Plane-wave PAW DFT on slabs in the DFT code, with no zero-point terms. A learned potential proposed the structures, r²SCAN+rVV10 converged them, and any other method is a single point on those. This sort of step hasn't been checked against measurements. Where 17 of our saddles' energies from the gas were set against experiments, mostly for small molecules on silicon and metals, r²SCAN+rVV10 was off by 0.38 eV on average (70% of their mean size), and too low in 16. On the same structures the error was 0.30 eV (55%) in rev-vdW-DF2, 0.28 eV (51%) in RPBE. RPBE has no dispersion term, so can put a state that dispersion binds, as it does a large adsorbed molecule, far too high. The methods' agreement is therefore also counted without it."], "members": [{"member": "at a surface Ge atom", "r²SCAN+rVV10": -0.5, "HSE06-D3(BJ)": -0.49, "rev-vdW-DF2": -0.45, "RPBE": 0.19, "ωB97M-V": -0.47}, {"member": "at a surface Sn atom next to Ge", "note": "In its adsorbed state a bond of the surface's own has already changed.", "r²SCAN+rVV10": -0.6, "HSE06-D3(BJ)": -0.59, "rev-vdW-DF2": -0.45, "RPBE": 0.29, "ωB97M-V": -0.47}], "agreement": {"margin": 0.03, "all methods but RPBE": {"on_each_member's_sign": {"agree": 2, "disagree": 0}, "on_each_pair's_order": {"agree": 0, "disagree": 0, "too_close_to_tell": 1}}, "all methods": {"on_each_member's_sign": {"agree": 0, "disagree": 2}, "on_each_pair's_order": {"agree": 0, "disagree": 1}}, "HSE06-D3(BJ) against r²SCAN+rVV10": {"on_each_member's_sign": {"agree": 2, "disagree": 0}, "on_each_pair's_order": {"agree": 1, "disagree": 0}, "mean_difference": 0.01, "mean_absolute_difference_as_percent_of_the_mean_size": 1.8, "mean_absolute_difference_in_changes_between_members_as_percent_of_their_mean_size": 0.0}, "rev-vdW-DF2 against r²SCAN+rVV10": {"on_each_member's_sign": {"agree": 2, "disagree": 0}, "on_each_pair's_order": {"agree": 0, "disagree": 0, "too_close_to_tell": 1}, "mean_difference": 0.1, "mean_absolute_difference_as_percent_of_the_mean_size": 18.2, "mean_absolute_difference_in_changes_between_members_as_percent_of_their_mean_size": 100.0}, "ωB97M-V against r²SCAN+rVV10": {"on_each_member's_sign": {"agree": 2, "disagree": 0}, "on_each_pair's_order": {"agree": 0, "disagree": 0, "too_close_to_tell": 1}, "mean_difference": 0.08, "mean_absolute_difference_as_percent_of_the_mean_size": 14.5, "mean_absolute_difference_in_changes_between_members_as_percent_of_their_mean_size": 100.0}, "RPBE against r²SCAN+rVV10": {"on_each_member's_sign": {"agree": 0, "disagree": 2}, "on_each_pair's_order": {"agree": 0, "disagree": 1}, "mean_difference": 0.79, "mean_absolute_difference_as_percent_of_the_mean_size": 143.6, "mean_absolute_difference_in_changes_between_members_as_percent_of_their_mean_size": 200.0}}}, {"quantity": "the reaction energy, in eV", "methods_and_checks": ["Plane-wave PAW DFT on slabs in the DFT code, with no zero-point terms. A learned potential proposed the structures, r²SCAN+rVV10 converged them, and any other method is a single point on those. This sort of step hasn't been checked against measurements. Where 17 of our saddles' energies from the gas were set against experiments, mostly for small molecules on silicon and metals, r²SCAN+rVV10 was off by 0.38 eV on average (70% of their mean size), and too low in 16. On the same structures the error was 0.30 eV (55%) in rev-vdW-DF2, 0.28 eV (51%) in RPBE. RPBE has no dispersion term, so can put a state that dispersion binds, as it does a large adsorbed molecule, far too high. The methods' agreement is therefore also counted without it."], "members": [{"member": "at a surface Ge atom", "r²SCAN+rVV10": 0.24, "HSE06-D3(BJ)": 0.22, "rev-vdW-DF2": 0.1, "RPBE": 0.16, "ωB97M-V": 0.37}, {"member": "at a surface Sn atom next to Ge", "r²SCAN+rVV10": 0.24, "HSE06-D3(BJ)": 0.23, "rev-vdW-DF2": 0.15, "RPBE": 0.37, "ωB97M-V": 0.38}], "agreement": {"margin": 0.03, "all methods but RPBE": {"on_each_member's_sign": {"agree": 2, "disagree": 0}, "on_each_pair's_order": {"agree": 0, "disagree": 0, "too_close_to_tell": 1}}, "all methods": {"on_each_member's_sign": {"agree": 2, "disagree": 0}, "on_each_pair's_order": {"agree": 0, "disagree": 0, "too_close_to_tell": 1}}, "HSE06-D3(BJ) against r²SCAN+rVV10": {"on_each_member's_sign": {"agree": 2, "disagree": 0}, "on_each_pair's_order": {"agree": 0, "disagree": 0, "too_close_to_tell": 1}, "mean_difference": -0.015, "mean_absolute_difference_as_percent_of_the_mean_size": 6.2, "mean_absolute_difference_in_changes_between_members_as_percent_of_their_mean_size": null}, "rev-vdW-DF2 against r²SCAN+rVV10": {"on_each_member's_sign": {"agree": 2, "disagree": 0}, "on_each_pair's_order": {"agree": 0, "disagree": 0, "too_close_to_tell": 1}, "mean_difference": -0.115, "mean_absolute_difference_as_percent_of_the_mean_size": 47.9, "mean_absolute_difference_in_changes_between_members_as_percent_of_their_mean_size": null}, "ωB97M-V against r²SCAN+rVV10": {"on_each_member's_sign": {"agree": 2, "disagree": 0}, "on_each_pair's_order": {"agree": 0, "disagree": 0, "too_close_to_tell": 1}, "mean_difference": 0.135, "mean_absolute_difference_as_percent_of_the_mean_size": 56.2, "mean_absolute_difference_in_changes_between_members_as_percent_of_their_mean_size": null}, "RPBE against r²SCAN+rVV10": {"on_each_member's_sign": {"agree": 2, "disagree": 0}, "on_each_pair's_order": {"agree": 0, "disagree": 0, "too_close_to_tell": 1}, "mean_difference": 0.025, "mean_absolute_difference_as_percent_of_the_mean_size": 43.8, "mean_absolute_difference_in_changes_between_members_as_percent_of_their_mean_size": null}}}]}